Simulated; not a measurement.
{"formula": "PbHfBr6", "space_group": "C2/m", "property": "Bader charges", "method": {"name": "r²SCAN+rVV10, with Bader's analysis of the density", "program": "our DFT code", "known_error": "In our tests on over 100 crystals, our DFT code's and VASP's mean charges of an element differed by 0.01 e in the median, and by about 0.3 e at most, in perchlorates, where our DFT code's match a calculation with all the electrons."}, "notes": ["A Bader charge is not an oxidation state: in a salt it's usually smaller, and in an alloy it also counts how the atoms share the space.", "Our own script averages the atoms' charges, and gives any maximum of the density on a bond between two like atoms of a non-metal or metalloid to those atoms.", "The values leave out spin–orbit coupling.", "The remaining notes are on the crystal's structure and ground state.", "The gap of a halide in r²SCAN+rVV10 is typically 25 to 35% too narrow, by our tests.", "With spin–orbit coupling a gap in r²SCAN+rVV10 is usually too narrow, so it needn't be nearer the real one than the gap without."], "values": {"mean_charges_e": {"Pb": 1.25, "Hf": 2.31, "Br": -0.59}, "mean_basin_volumes_Å3": {"Pb": 25.1, "Hf": 12.6, "Br": 37.6}}, "structure": {"cell": {"a": 7.058, "b": 11.395, "c": 6.878, "beta": 106.67}, "sites": [["Pb", "2a", 0, 0, 0], ["Hf", "2d", 0, 0.5, 0.5], ["Br", "4i", 0.2489, 0, 0.7109], ["Br", "8j", 0.205, 0.3354, 0.7339]], "relaxed_in": "r²SCAN+rVV10", "starting_structure": "a calculated one from the Alexandria database"}, "ground_state": {"method": "r²SCAN+rVV10", "program": "our DFT code", "energy_above_hull_meV_per_atom": 31, "magnetic_order": "none"}, "run_times": {"this_property": ["Our DFT code, r²SCAN+rVV10 single point with Bader charges (8 atoms, 160 k-points): 42 s on 4 vCPUs (Intel Xeon)."]}}